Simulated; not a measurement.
{"formula": "Fe2Pd7Pt2", "space_group": "P-1", "property": "electric field gradients and quadrupole couplings", "method": {"name": "r²SCAN", "program": "our DFT code", "known_error": "These runs use our DFT code's usual PAW data, as the ground state did."}, "notes": ["The gradients are for atoms at rest. Vzz is the tensor's principal value of largest size. A coupling is the size of eQVzz/h, for the isotope's tabulated quadrupole moment Q (Stone, IAEA, INDC(NDS)-0833, 2021). A site's number counts its element's sites in the structure's order.", "Spin–orbit coupling is left out, which can move the gradients at and beside Pt. In our tests it moved some heavy elements' by next to nothing, and Bi's in Bi₂Se₃ by over half.", "We haven't compared a gradient at Pt with measurement, so the known error doesn't cover it.", "The gradients are those of the magnetic state, whose order, uneven filling of the orbitals or slight distortion can give a site a gradient or an asymmetry that the structure's symmetry forbids. Where it makes a site's atoms differ, the largest is given. An NQR line leaves out the hyperfine field of that order, which would split it.", "The remaining notes are on the crystal's structure and ground state.", "r²SCAN puts the magnetic metals Cr, Fe and Co too low in energy beside many of their compounds, so one that has been made can seem unstable, most of all where that element is among its competing phases.", "r²SCAN can give a metal moments that are too large, or that the real one lacks, and can choose the wrong order."], "caution": "Some of these results are doubtful; see the notes after them.", "structure": {"cell": {"a": 4.705, "b": 6.161, "c": 6.21, "alpha": 107.48, "beta": 104.99, "gamma": 98.45}, "sites": [["Fe", "2i", 0.1004, 0.8133, 0.3627], ["Pd", "1a", 0, 0, 0], ["Pd", "2i", 0.1864, 0.6294, 0.7242], ["Pd", "2i", 0.2677, 0.4534, 0.0924], ["Pd", "2i", 0.4461, 0.088, 0.8092], ["Pt", "2i", 0.3483, 0.2584, 0.453]], "relaxed_in": "r²SCAN", "starting_structure": "a calculated one from the Alexandria database"}, "values": {"sites": {"Fe": {"Vzz_1e21_V_per_m2": -1.24, "asymmetry": 0.67}, "Pd1": {"Vzz_1e21_V_per_m2": 2.71, "asymmetry": 0.25, "isotope": "105Pd", "quadrupole_coupling_size_MHz": 43.3, "highest_NQR_line_MHz": 12.8}, "Pd2": {"Vzz_1e21_V_per_m2": 1.29, "asymmetry": 0.05, "isotope": "105Pd", "quadrupole_coupling_size_MHz": 20.6, "highest_NQR_line_MHz": 6.17}, "Pd3": {"Vzz_1e21_V_per_m2": 1.22, "asymmetry": 0.53, "isotope": "105Pd", "quadrupole_coupling_size_MHz": 19.4, "highest_NQR_line_MHz": 5.54}, "Pd4": {"Vzz_1e21_V_per_m2": -1.57, "asymmetry": 0.94, "isotope": "105Pd", "quadrupole_coupling_size_MHz": 25.1, "highest_NQR_line_MHz": 6.7}, "Pt": {"Vzz_1e21_V_per_m2": 4.6, "asymmetry": 0.6, "Vzz_axis": "along its bonds to Fe and Pt"}}}, "ground_state": {"method": "r²SCAN", "program": "our DFT code", "energy_above_hull_meV_per_atom": 15, "magnetic_order": "ferromagnetic"}, "notes_on_the_results": {"notes": ["By Löwdin's projections in our DFT code, Pt's d orbitals hold 9.05 electrons, and dxy + dx²−y² − (dxz + dyz)/2 − dz² is 0.00, with z along the axis of Vzz. These counts move charge from anions to cations, so they compare only between sites with like neighbours, and to about 0.03 electron. A positive imbalance makes Vzz more positive, but uneven p orbitals, which aren't counted, often outweigh it.", "The gradient at Pd1, Pd2, Pd3, Pd4 and Pt is what is left of large parts that cancel. In our repeats of gradients over 0.3 × 10²¹ V/m² that passed our other checks, our DFT code's and VASP's sizes differed by over a quarter at 3 of 36 sites of Pd.", "At Fe, Pd1, Pd2, Pd3 and Pd4, a coarser mesh of k-points may change the gradient by up to a quarter, or by 0.04 × 10²¹ V/m² where it is small.", "Where the asymmetry is near 1, Vzz's sign and axis say little."]}, "run_times": {"this_property": ["Our DFT code, r²SCAN single point with electric field gradients (11 atoms, 1,260 k-points, spin-polarised): 5.4 min on 16 vCPUs (Intel Xeon).", "Our DFT code, r²SCAN single point with electric field gradients on a coarser k-mesh as a check (11 atoms, 616 k-points, spin-polarised): 95 s on 16 vCPUs (Intel Xeon).", "Our DFT code, r²SCAN single point (11 atoms, 616 k-points, spin-polarised): 2.5 min on 16 vCPUs (AMD EPYC).", "Together these used 2.5 vCPU-hours."]}}